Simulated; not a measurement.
{"formula": "PbO2", "space_group": "C2/m", "property": "electronic permittivity and Born charges", "method": {"name": "HSE06 perturbation theory, with the ions held, on the structure from r²SCAN", "program": "dft", "known_error": "In our tests of HSE06 on 19 crystals without moments, the electronic permittivity was typically 2% from the measured one, and at worst 35% too low."}, "notes": ["The structure's stability wasn't tested in HSE06.", "The values leave out spin–orbit coupling."], "caution": "Some of these results are doubtful; see the notes after them.", "values": {"electronic_permittivity": null, "refractive_index": null, "principal_refractive_indices": null, "birefringence": null, "reflectance_below_the_gap": null, "electronic_polarisability_Å3_per_formula_unit": null, "electronic_permittivity_tensor": null, "born_charges_e": null}, "structure": {"cell": {"a": 15.581, "b": 3.396, "c": 5.018, "beta": 95.19}, "sites": [["Pb", "2a", 0, 0, 0], ["Pb", "4i", 0.3413, 0, 0.4544], ["O", "4i", 0.0903, 0, 0.351], ["O", "4i", 0.2335, 0, 0.7183], ["O", "4i", 0.4302, 0, 0.149]], "relaxed_in": "r²SCAN", "starting_structure": "a calculated one from the Open Quantum Materials Database"}, "ground_state": {"method": "r²SCAN", "program": "dft", "energy_above_hull_meV_per_atom": 45, "magnetic_order": "none"}, "notes_on_the_results": {"notes": ["The numbers that follow are only as calculated, and are too unsure to count as results. The response to a field didn't converge with the k-points of our usual mesh, and no finer one was run.", "Electronic permittivity ε∞, with the ions held: 5.96 along b, and from 4.95 to 5.66 in the plane of a and c, with a mean of 5.52. Well below the gap and above the vibrations, the mean gives a refractive index of 2.350, and the birefringence is 0.217.", "Born charges in e, as means over directions: Pb1 +4.72 (principal values +4.00, +5.05 and +5.13), Pb2 +4.43 (principal values +3.20, +5.03 and +5.04), O1 −2.28 (principal values −3.10, −2.51 and −1.22), O2 −2.08 (principal values −2.59, −2.53 and −1.12), O3 −2.43 (principal values −3.47, −2.54 and −1.29).", "Where the gap without exact exchange is narrow or closed, as it is here, HSE06's electronic permittivity can be far off.", "The remaining notes are on the crystal's structure and ground state.", "The crystal's relaxation moved far from the starting structure.", "The crystal lies 45 meV per atom above another structure of this formula, a measured one (COD 9014175) in space group P4_2/mnm.", "In r²SCAN, a gap as narrow as this crystal's is often half the real one, or less."]}, "run_times": {"this_property": ["HSE06 single point (9 atoms, 80 k-points): 9 s on 16 vCPUs (AMD EPYC).", "HSE06 DFPT permittivity and Born charges with their ground state (9 atoms, 80 k-points): 2.7 h on 16 vCPUs (Intel Xeon).", "Together these used 43 vCPU-hours."]}}